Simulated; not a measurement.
{"formula": "Sr2MnHfO6", "space_group": "P4/mmm", "property": "effective masses", "method": {"name": "r²SCAN+U without spin–orbit coupling or phonons, as the bare bands' conductivity masses, averaged over each edge's carriers at 300 K", "program": "The DFT code and BoltzTraP2 26.3.1", "known_error": "We have no test on magnets, whose masses depend strongly on the functional and the U."}, "notes": ["A carrier's mass is the harmonic mean over directions.", "The distance to the next band is the least at one k-point, among the states within 0.1 eV of the edge.", "The moments are held in their order, which a real crystal may have lost at 300 K. Another order, even of nearly the same energy, can halve or double a heavy mass.", "Values are capped at 50 mₑ. A heavier mass is only rough, and the interpolation's noise can make it far too light.", "These masses can depend strongly on the U, and with the same U two codes differed by a quarter in one of our tests. Real carriers in such a crystal may hop as small polarons, which are left out.", "The remaining notes are on the crystal's structure and ground state.", "In our tests on oxides, the gap in r²SCAN with a U missed measured ones by 0.5 eV on average, and was about as often too wide as too narrow.", "r²SCAN+U can choose the wrong magnetic order, or give one to a crystal that really has none."], "caution": "Some of these results are doubtful; see the notes after them.", "values": {"electron_mass_mₑ": 0.42, "electron_masses_by_direction_mₑ": {"in the ab plane": 0.28, "along c": "over 50"}, "electron_density_of_states_mass_mₑ": 1.3, "effective_density_of_conduction_states_at_300_K_per_cm3": 3.6e+19, "distance_to_the_next_conduction_band_of_its_spin_eV": 1.42, "hole_mass_mₑ": 2.0, "hole_masses_by_direction_mₑ": {"in the ab plane": 1.6, "along c": 4.7}, "hole_density_of_states_mass_mₑ": 4.1, "effective_density_of_valence_states_at_300_K_per_cm3": 2.1e+20, "distance_to_the_next_valence_band_of_its_spin_eV": 0.01}, "structure": {"cell": {"a": 4, "c": 7.856}, "sites": [["Sr", "2g", 0, 0, 0.2344], ["Mn", "1c", 0.5, 0.5, 0], ["Hf", "1d", 0.5, 0.5, 0.5], ["O", "2e", 0, 0.5, 0.5], ["O", "2f", 0, 0.5, 0], ["O", "2h", 0.5, 0.5, 0.2353]], "relaxed_in": "r²SCAN+U (U = 1.7 eV on Mn)", "starting_structure": "a guess, made by putting other elements into a known structure and scaling its cell"}, "ground_state": {"method": "r²SCAN+U", "program": "dft", "energy_above_hull_meV_per_atom": 69, "magnetic_order": "antiferromagnetic"}, "notes_on_the_results": {"notes": ["Electrons: 0.28 mₑ in the ab plane and 6100 along c, with a harmonic mean of 0.42. Their density-of-states mass, with all bands and valleys, is 1.27 mₑ. At the edge's own wavevector, the next band of its spin lies 1.48 eV higher. Among the states within 0.1 eV of the edge, that vertical distance falls to about 1.42 eV.", "The gap of these bands, 0.42 eV, is well under HSE06's, 1.42, but HSE06 can overstate the gaps of such compounds, so either may be the nearer.", "The real crystal may be a metal, without these band edges.", "The magnetic cell is twice as large as the crystal's primitive cell. That folds the bands, so the next band can be the same one, brought from another wavevector.", "The remaining notes are on the crystal's structure and ground state.", "The crystal lies 69 meV per atom above another structure of this formula, one built by analogy with a form of Sr₂MnMoO₆, in space group I4/m."]}, "run_times": {"this_property": ["r²SCAN+U single point with band energies, 7 runs (20 atoms, 512 k-points, spin-polarised): from 16 s (bands at 1 k-point) to 1.8 min (bands at 320 k-points) on 16 vCPUs, summing to 6.5 min.", "BoltzTraP2, band interpolation and Boltzmann transport (20 atoms, 14 bands, 539 irreducible k-points): 11 s on 4 vCPUs (AMD EPYC).", "Together these used 1.7 vCPU-hours."]}}